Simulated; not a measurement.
{"formula": "ZnSnAs2", "space_group": "R3m", "property": "Seebeck coefficient against doping and temperature", "of": {"carriers": "electrons"}, "method": {"name": "Boltzmann equation at a constant relaxation time, on HSE06's bands with spin–orbit coupling, as our own script fitted them to its levels and r²SCAN's", "program": "The DFT code and BoltzTraP2 26.3.1", "known_error": "In our tests on five undoped semimetals at 300 K, it had the wrong sign in two, and missed the measured coefficients by 8 to 79 μV/K, while it gave another, Fe₂VAl, a false gap of about 1 eV. In later tests with the DFT code on ScAs and WSi₂, whose bands overlap by over 1 eV, it had the right signs, and missed their small coefficients by up to 7 μV/K. In our tests on 16 doped crystals with gaps under 1 eV in r²SCAN, it missed 66 measured coefficients by 20 μV/K in the median, and nine in ten by under 70."}, "notes": ["BoltzTraP2 interpolated the bands from 266 k-points that symmetry leaves distinct, and misses further points near the edges by about 4 meV.", "The undoped values hang on the gap, and the coefficient above all on the assumption that electrons and holes have the same relaxation time.", "Each mass is that of one parabolic band with as many electrons and the same conductivity or Seebeck coefficient. Those are of the electrons alone, and count the undoped crystal's own among them.", "The values without an axis are for grains of all orientations side by side.", "While one sign of carrier conducts, the coefficient depends on how the relaxation time changes with energy, and not on its length. The second set of values has scattering in proportion to the density of states, which in doped crystals missed measurements by more, nearly always falling short, and sometimes had the wrong sign.", "Doping only moves the Fermi level in the static crystal's bands, which is crude at 10²¹ per cm³. Phonon drag and polarons are left out, and whether the crystal can be so doped or so heated isn't calculated."], "caution": "Some of these results are doubtful; see the notes after them.", "values": {"net_doping_per_cm3": [1e+18, 1e+19, 1e+20, 1e+21], "seebeck_coefficient_microvolt_per_K": {"300 K": [-119, -71, -72, null], "600 K": [-63, -125, -120, null], "900 K": [-78, -129, -160, null]}, "seebeck_coefficient_with_scattering_by_density_of_states_microvolt_per_K": {"300 K": [-142, -44, 9, null], "600 K": [-116, -72, 20, null], "900 K": [-90, -75, 1, null]}, "seebeck_coefficient_by_axis_microvolt_per_K": {"a": {"300 K": [-119, -69, -68, null], "600 K": [-49, -117, -116, null], "900 K": [-53, -109, -155, null]}, "c": {"300 K": [-123, -80, -81, null], "600 K": [-115, -149, -132, null], "900 K": [-159, -188, -171, null]}}, "conductivity_over_relaxation_time_1e18_per_ohm_m_s": {"300 K": [0.39, 2.3, 16, null], "600 K": [1.4, 2.4, 15, null], "900 K": [3.1, 3.6, 15, null]}, "conductivity_over_relaxation_time_by_axis_1e18_per_ohm_m_s": {"a": {"300 K": [0.47, 2.7, 16, null], "600 K": [1.6, 2.7, 16, null], "900 K": [3.5, 4.1, 15, null]}, "c": {"300 K": [0.24, 1.6, 14, null], "600 K": [0.9, 1.7, 14, null], "900 K": [2.1, 2.7, 13, null]}}, "undoped_seebeck_coefficient_microvolt_per_K": {"300 K": -36, "600 K": -47, "900 K": -71}, "undoped_seebeck_coefficient_with_scattering_by_density_of_states_microvolt_per_K": {"300 K": -132, "600 K": -120, "900 K": -91}, "undoped_seebeck_coefficient_by_axis_microvolt_per_K": {"a": {"300 K": -36, "600 K": -31, "900 K": -46}, "c": {"300 K": -35, "600 K": -103, "900 K": -154}}, "undoped_conductivity_over_relaxation_time_1e18_per_ohm_m_s": {"300 K": 0.31, "600 K": 1.3, "900 K": 3.0}, "undoped_conductivity_over_relaxation_time_by_axis_1e18_per_ohm_m_s": {"a": {"300 K": 0.36, "600 K": 1.6, "900 K": 3.5}, "c": {"300 K": 0.2, "600 K": 0.85, "900 K": 2.1}}, "undoped_carriers_of_each_sign_per_cm3": {"300 K": 8.5e+17, "600 K": 4.4e+18, "900 K": 1.2e+19}, "fermi_level_above_the_conduction_band_bottom_eV": {"300 K": [0.01, 0.12, 0.37, null], "600 K": [0.04, 0.11, 0.34, null], "900 K": [0.06, 0.1, 0.3, null]}, "conductivity_mass_in_electron_masses": {"300 K": [0.12, 0.12, 0.18, null], "600 K": [0.13, 0.14, 0.19, null], "900 K": [0.15, 0.16, 0.19, null]}, "seebeck_mass_in_electron_masses": {"300 K": [0.13, 0.11, 0.53, null], "600 K": [0.14, 0.15, 0.49, null], "900 K": [0.23, 0.25, 0.49, null]}, "highest_power_factor_over_relaxation_time_1e10_W_per_m_K2_s": {"300 K": 8.4, "600 K": 26, "900 K": 49}, "doping_at_that_power_factor_per_cm3": {"300 K": 1e+20, "600 K": 2e+20, "900 K": 3e+20}, "seebeck_coefficient_at_that_power_factor_microvolt_per_K": {"300 K": -64, "600 K": -92, "900 K": -109}, "with_a_coefficient_of_at_least_100_microvolt_per_K": {"highest_power_factor_over_relaxation_time_1e10_W_per_m_K2_s": {"300 K": 1.4, "600 K": 26}, "doping_at_that_power_factor_per_cm3": {"300 K": 5e+18, "600 K": 2e+20}, "seebeck_coefficient_at_that_power_factor_microvolt_per_K": {"300 K": -112, "600 K": -101}}, "gap_of_these_bands_eV": 0.04}, "structure": {"cell": {"a": 4.136, "c": 20.218}, "sites": [["Zn", "3a", 0, 0, 0], ["Sn", "3a", 0, 0, 0.4817], ["As", "3a", 0, 0, 0.355], ["As", "3a", 0, 0, 0.873]], "relaxed_in": "r²SCAN+rVV10", "starting_structure": "a calculated one from the Alexandria database"}, "ground_state": {"method": "r²SCAN+rVV10", "program": "dft", "energy_above_hull_meV_per_atom": 41, "magnetic_order": "none"}, "notes_on_the_results": {"notes": ["The bands are r²SCAN's, corrected by a fit to HSE06's own levels at 78 k-points. Near the edges the fit misses a point that is left out of it by about 14 meV, on average.", "The bands have a gap of 0.04 eV, against a gap of 0.03 eV in r²SCAN with spin–orbit coupling. A narrow gap or an overlap can change much with the method, and these results with it.", "Within 0.3 eV of their bottom, the conduction bands have minima at Γ (one valley).", "If the real crystal has a gap, even HSE06 may leave it too narrow or closed, since the structure was relaxed without one, which can move the bonds that set it.", "The undoped crystal's own electrons and holes change the coefficient by 10 μV/K or more up to 10¹⁸ per cm³ at 300 K, up to 10¹⁹ at 600 K and up to 10¹⁹ at 900 K, and the second set's often at heavier doping and lower temperature too. Those values hang on the gap, and on giving electrons and holes the same relaxation time.", "A null Seebeck coefficient at one doping is where the Fermi level would lie over 0.5 eV beyond the gap, which wasn't calculated.", "The highest power factor is sought among the dopings of 10¹⁷ to 10²¹ per cm³ that give the coefficient the carriers' own sign, and leave the Fermi level within 0.5 eV of the gap. At 300 and 600 K its coefficient is under 100 μV/K in size, so the carriers' own conduction of heat would leave a poor thermoelectric.", "The remaining notes are on the crystal's structure and ground state.", "The crystal lies 41 meV per atom above another structure of this formula, a measured one (COD 2310651) in space group I-42d.", "The ground state's bands, in r²SCAN+rVV10, touch or overlap only slightly, and that functional can close a real gap."]}, "run_times": {"this_property": ["r²SCAN single point, 2 runs (4 atoms): 13 s (108 k-points) and 29 s (2,048 k-points) on 4 vCPUs (Intel Xeon).", "r²SCAN single point with band energies, 3 runs (4 atoms, 500 k-points): from 11 s (bands at 15 k-points) to 19 s (bands at 213 k-points) on 4 vCPUs (Intel Xeon), summing to 41 s.", "r²SCAN single point with band energies (4 atoms, 500 k-points, bands at 739 k-points): 11 s on 16 vCPUs (Intel Xeon).", "r²SCAN+SOC single point with band energies, 4 runs (4 atoms, 500 k-points): from 7 s (bands at 48 k-points) to 20 s (bands at 166 k-points) on 16 vCPUs, summing to 54 s.", "r²SCAN+SOC single point with band energies, 3 runs (4 atoms, 500 k-points): from 22 s (bands at 3 k-points) to 29 s (bands at 8 k-points) on 4 vCPUs (Intel Xeon), summing to 78 s.", "Gaussian-process model of a hybrid's correction to the bands, 4 runs: 1 to 2 s each on 4 vCPUs (AMD EPYC), summing to 6 s.", "HSE06+SOC single point with band energies, 3 runs (4 atoms, 64 k-points, light settings): from 68 s (bands at 20 k-points) to 2.8 min (bands at 28 k-points) on 16 vCPUs, summing to 5.3 min.", "BoltzTraP2, band interpolation and Boltzmann transport (4 atoms, 8 bands, 266 irreducible k-points): 16 s on 4 vCPUs (AMD EPYC).", "BoltzTraP2, band interpolation and search for valleys (4 atoms, 8 bands, 266 irreducible k-points): 15 s on 4 vCPUs (AMD EPYC).", "Together these used 1.9 vCPU-hours."]}}